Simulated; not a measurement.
{"material": "amorphous Zn₇₆Ge₁₅Si₉ oxide", "family": "amorphous oxide semiconductors", "design": {"base": "Zn", "second": "Si", "second_percent": 9, "third": "Ge", "third_percent": 15, "fourth": null, "fourth_percent": 0}, "nominal_atomic_percent": {"Ge": 6.7, "O": 55.36, "Si": 4.02, "Zn": 33.93}, "method": "The learned potential PET-MAD-S 1.6 cooled 6 melts of about 101 atoms (starting temperature 2400 to 2700 K) at 53 to 60 K/ps, with its pressure corrected to DFT's, to 45% of their starting temperature, and then to 300 K in a few ps. r²SCAN+rVV10 then relaxed each glass's atoms and volume at 0 K. Springs kept the hot anions from pairing. So fast a quench leaves more disorder than a real glass has, and the composition may really crystallise or unmix. VASP then calculated the cells in r²SCAN+rVV10 at one k-point, without spin. A cell counts as relaxed if no force is over 0.15 eV/Å. A learned potential proposes how the ions follow a strain or a field, and directions in which it slides are pinned. That can leave one cell's modulus a fifth too high. The moduli are Voigt's averages, an upper bound. Neighbours are counted within 1.32 times the cation's usual distance to its three nearest anions, and their means are over the cations. The mean bond length averages each kind of bond's median. The formation energy is from the elements' crystals and molecules, whose runs had their own cutoff and k-meshes, with no correction. The electrons' responses are plain r²SCAN's. ε∞ is from our DFT code, by perturbation theory on a 3×3×3 mesh, with the cells as VASP had relaxed them. The ions' part of κ is VASP's, with Born charges from a finite field at one k-point. The spectrum is VASP's, of independent electrons on a 3×3×3 mesh, with the empty bands raised by HSE06's shift. Tauc's line is fitted where α is 30,000 to 200,000 per cm, and no gap is given where it ends well below the cells' lowest transitions. The index is at 633 nm, from our DFT code's ε∞, with that spectrum's dispersion.", "check_against_measurements": {"summary": "Against measurements on dense films and bulk glasses of oxides and oxynitrides, this method's mean error, and its root-mean-square error in a change, were: density 1% low and 5% (45 cases); Young's modulus 18% low and 21% (29 cases); index 1% high and 3% (34 cases); dielectric constant κ 3% low and 37% (76 cases); Tauc gap 13% low and 23% (31 cases, and 1 with no value). Over amorphous materials of all sorts, they were 1% high and 2% for 50 bond lengths, and 1% high and 13% for 53 coordination numbers. No formation energy or thermal conductivity was compared. Those cases had ε∞ from VASP's finite field at one k-point, so the index and κ with our DFT code's ε∞ haven't been compared with measurements.", "properties": {"density": {"bar": "met", "least_change_taken_as_resolved": "12%"}, "Young's modulus": {"bar": "missed, with an error in a change of 21% (23% among films), against a bar of 11% and 64% for predicting no change", "least_change_taken_as_resolved": "26%"}, "refractive index": {"bar": "missed, with an error in a change of 4.1% among films, against a bar of 3.5% and 19% for predicting no change", "least_change_taken_as_resolved": "7%"}, "dielectric constant κ": {"bar": "missed, with an error in a change of 37% (45% among films), against a bar of 15% and 90% for predicting no change", "least_change_taken_as_resolved": "57%"}, "mean bond length": {"bar": "missed, with an error in a change of 2.7% among films, against a bar of 2% and 22% for predicting no change", "least_change_taken_as_resolved": "4%"}, "mean coordination number": {"bar": "missed, with an error in a change of 13% (15% among films), against a bar of 10% and 69% for predicting no change", "least_change_taken_as_resolved": "17%"}}}, "density_g_per_cm3": {"mean": 5.051, "standard_error": 0.046, "cells": 6}, "youngs_modulus_gpa": {"mean": 84.357, "standard_error": 2.025, "cells": 6}, "refractive_index": {"mean": 1.948, "standard_error": 0.009, "cells": 4}, "static_dielectric_constant": {"mean": 11.777, "standard_error": 0.491, "cells": 4}, "mean_coordination": {"mean": 4.181, "standard_error": 0.035, "cells": 6}, "mean_bond_length_angstrom": {"mean": 1.919, "standard_error": 0.004, "cells": 6}, "formation_energy_ev_per_atom": {"mean": -1.784, "standard_error": 0.003, "cells": 6}, "reuss_lower_bound_on_youngs_modulus_gpa": 75.708, "neighbours": {"Ge": {"O": {"number": 4.195, "median_distance_angstrom": 1.766}}, "O": {"Ge": {"number": 0.512, "median_distance_angstrom": 1.766}, "Si": {"number": 0.286, "median_distance_angstrom": 1.636}, "Zn": {"number": 2.574, "median_distance_angstrom": 1.981}}, "Si": {"O": {"number": 4.0, "median_distance_angstrom": 1.636}}, "Zn": {"O": {"number": 4.199, "median_distance_angstrom": 1.981}}}, "notes_on_the_results": {"remarks": ["HSE06's highest filled and lowest empty levels at Γ, which may be a defect's, lie 2.81, 3.11, 3.02, 2.58 eV apart in the cells. It puts the six levels on each side of the gap 1.32 eV further apart, on average, than r²SCAN does.", "No Tauc gap is given, since the fitted line ends below the cells' lowest transitions.", "The cells' own indices are 1.945, 1.925, 1.955, 1.969, and those cells' mean density is 5.089 g/cm³."]}, "run_times": ["r²SCAN response to a field in our DFT code, 4 runs (101 to 103 atoms): 24 to 29 s each on one H100."]}